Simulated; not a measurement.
{"formula": "InGaSn2", "space_group": "P4/mmm", "property": "Mössbauer parameters", "of": {"nucleus": "119Sn"}, "method": {"name": "r²SCAN", "program": "dft", "known_error": "In our tests its isomer shifts missed 27 measured ones by 0.12 mm/s on average, and its splittings were typically a quarter off, and too large for tin(II)."}, "notes": ["The parameters are for atoms at rest. Velocities are for the γ ray of 23.87 keV. The splitting has the sign of eQVzz, for the excited level's tabulated quadrupole moment Q of −132 mb (Stone, IAEA, INDC(NDS)-0833, 2021).", "The isomer shift is against CaSnO₃ or SnO₂, from the density at the nucleus by a straight line that is fitted to the measured shifts of 27 sites. How well it ranks similar crystals hasn't been tested.", "Spin–orbit coupling is left out, which can move the gradients at and beside In and Sn. In our tests it moved some heavy elements' by next to nothing, and Bi's in Bi₂Se₃ by over half.", "The remaining notes are on the crystal's structure and ground state.", "r²SCAN puts grey tin, the reference for Sn, about 0.1 eV per atom too far below white tin, the metal (against the real difference in Mehl et al., arXiv:2010.07168). So a metal's formation energy can be about 0.1 eV too high for each Sn atom, as our fit to measured intermetallics also finds, with a wide scatter. That changes its energy above the hull only where elemental Sn is a competing phase."], "values": {"sites": {"Sn": {"isomer_shift_mm_per_s": 2.84, "quadrupole_splitting_mm_per_s": -0.18, "Vzz_1e21_V_per_m2": 2.21, "asymmetry": 0.08, "Vzz_axis": "along c"}}}, "structure": {"cell": {"a": 4.557, "c": 4.825}, "sites": [["In", "1a", 0, 0, 0], ["Ga", "1c", 0.5, 0.5, 0], ["Sn", "2e", 0, 0.5, 0.5]], "relaxed_in": "r²SCAN", "starting_structure": "a calculated one from the Alexandria database"}, "ground_state": {"method": "r²SCAN", "program": "dft", "energy_above_hull_meV_per_atom": 184, "magnetic_order": "none"}, "notes_on_the_results": {"notes": ["At Sn, a coarser mesh of k-points changes the quadrupole splitting by 0.01 mm/s.", "By Löwdin's projections, Sn's valence shell holds 1.59 s and 2.25 p electrons, of which the p orbital along the axis of Vzz holds 0.74 electrons, and the two across it 0.76 each on average. These counts move charge from anions to cations, so they compare only between sites with like neighbours, and to about 0.03 electron. In our tests an imbalance of under 0.2 electron followed the gradient poorly. In a few test crystals an s electron was worth about +3.6 mm/s of shift, and a p electron −0.4."]}, "run_times": {"this_property": ["r²SCAN single point with electric field gradients (4 atoms, 10,140 k-points): 12 s on 16 vCPUs (AMD EPYC).", "r²SCAN single point with electric field gradients (4 atoms, 3,888 k-points): 33 s on 4 vCPUs (Intel Xeon).", "r²SCAN single point (4 atoms, 2,178 k-points): 23 s on 4 vCPUs (Intel Xeon).", "Together these used 6.9 vCPU-minutes."]}}